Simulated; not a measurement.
{"film": "amorphous InGaZnO₄ of low density (5.53 g/cm³)", "defect": "a doubly ionised oxygen vacancy", "series": "Oxygen vacancies in whole cells of amorphous In–Ga–Zn oxides, from film to film", "method": "Plane-wave PAW DFT in our DFT code, at the one k-point (¼, ¼, ¼) and at the film's own fixed lattice. r²SCAN found the structures, with the middle of a smooth cutoff at 330 eV in the searches and then at 540 eV. HSE06, DD-PBE0 and HISS are single points at those structures, at 510 eV. DD-PBE0 has 1/ε∞ = 0.292 of exact exchange, by the film's calculated ε∞, and HISS is a double range-separated hybrid. An even number of electrons was relaxed without spin, and then tested for a lower magnetic state in r²SCAN, but not in the hybrids. \"HSE06, relaxed\" has each structure converged again in HSE06. The search alone was at the k-point (½, ½, ½). A site is named by the metals about its O in the perfect film. A vacancy's site is the O's place that is left over when all O are matched to those by the least movement. The vacancy was relaxed at every O, and again with each near O halfway into it. Further starts came from a learned potential, which relaxed nine hard shakes at every O, and annealed the 16 lowest sites for 16 ps at up to 900 K. The neutral vacancy was relaxed at every O and about the lowest ionised forms, with metals drawn together, but had no anneal of its own, which may raise the level. A neutral form counts only if it keeps its electrons, though one that gives them to the conduction band may lie lower. A minimum or a hop wasn't kept if its atoms that move over 0.5 Å (16 or more, for a neutral form) form a chain across the cell, and so join their own images. A glass can relax for good when it's disturbed. So at low or limiting minima the defect was undone and the film relaxed, and any gain of over 0.05 eV was added back there, and at each minimum that is nearer to that film than to the first. That test can miss a gain, so a low site may still owe some of its depth to one. It can also find a gain that a form hadn't taken, which puts that form too high. A vacancy's O was put back in its own place and in other holes, 24 of them for the lowest sites. A minimum's chain across the cell was counted from the first film. But once the search had ended, up to two refused minima of charge +2 were tested further, if they lay over 0.05 eV under the lowest and had no chain as counted from a film that had relaxed for good. Each was kept if it stayed that low after more tests for a gain, and also after allowing for its change against plain vacancies in a cell four times as large. A gain that those tests found was also added back at any kept minimum that is nearer to its film than to every earlier one. The table's energies are r²SCAN single points at 540 eV on the search's structures. An O's lowest minimum may also be one that the search for hops came upon, and the low sites were searched hardest. The cell's lowest were relaxed again at 540 eV. A linear fit of ours, of the hybrids' energies to interatomic distances, then picked any further minima of charge +2 that a hybrid might put under the lowest, and up to three of those were converged too. One was passed over if it lay in another relaxed film, or if its own or a neighbour's undoing showed a gain in r²SCAN, or by that fit one of over half its depth in a hybrid. No value is the fit's. A formation energy has the Fermi level at the same method's conduction edge, with the atoms at rest, counts O from ½O₂ and H from ½H₂, and has Kumagai and Oba's correction for a charge's images, as the mean over the cell's converged structures at that charge. The level is the Fermi level at which the lowest forms that were found at the two charges tie, wherever they lie in the cell. It's counted from that edge, so one in the gap is negative. Lengths, charges and harmonic wavenumbers are r²SCAN's. In, Ga and Zn count as bonded to O within 2.65, 2.35 and 2.5 Å, and to H within 2.45, 2.2 and 2.25. A bond to O is broken or made if it passes that by 0.15 Å on both sides.", "film's_making": "The film is modelled by 8 cubic, periodic and stoichiometric cells of 168 atoms, with no surface and no hydrogen of their own. A learned potential cooled each from a melt, at 10 K/ps from 1,900 to 700 K, in a swollen box that it then released, which left it less dense, with wider voids. r²SCAN relaxed the cells to zero pressure, though a cube keeps a shear stress of about 1 GPa, and aged them: it put a vacancy (neutral, and +2) or a proton at each O, or a hydride beside each metal atom, relaxed, undid that and relaxed again, and kept any form that was over 0.04 eV lower with no O–O or metal–metal bond. A wider search can still find lower ones. A sputtered or ALD film isn't made so, and its structure may differ.", "known_errors": "In six cells of different compositions, r²SCAN's search for the ionised vacancy went on with more starts at every O, about 65% more hops and a longer anneal at 1,000 K, which lowered the lowest site in two, by 0.05 and 0.15 eV (2 and 10% of the long-range barrier). None of those cells was of lowered density. A minimum that is nearer to several relaxed films than to the first takes the greatest of their gains, which may be too much. At the search's own sites every method takes r²SCAN's gain, which the lowest has in about a third of the cells. Some of a site's depth in a hybrid may be a gain of the film's that r²SCAN lacks. The remaining tests were of defects at single sites in such films. Forms in five compositions were relaxed again in cells eight times as large, in r²SCAN at the lower cutoff and with no new search. Some bare vacancies then gave their electrons to the band, and fell by 0.4 to 1.5 eV (30% of r²SCAN's gap or more), so the small cell can hold forms that a film wouldn't. They were all three neutral ones whose filled level lay within 0.3 eV of the conduction edge, three of 13 from there to 0.7, and seven of nine at +1 within 0.6, but none of 13 deeper forms. With electrons kept at the defect, 39 levels moved by 0.05 eV (root mean square; 4% of that gap), and 81 formation energies by 0.06, but 20 others, in which more than five atoms move over 0.5 Å, by 0.18 (15%). At the same structures, 16 r²SCAN levels differed in VASP by 0.04 eV, and 40 formation energies by 0.07 (root mean squares; 3 and 5% of the gap). From each method's conduction edge, 29 levels lay on average 0.57 eV higher in r²SCAN than in the RPA with G₀W₀'s edge, and 0.40 higher in HSE06 (19 and 14% of G₀W₀'s gap). DD-PBE0's and HISS's differed from the RPA's by 2 and 5% of it (root mean squares), though their gaps are 17% wider.", "lab_check": "We found no measured thermodynamic level or formation energy of this defect in an amorphous film, so those and their trends with composition are unchecked. In crystalline ZnO, each method makes the vacancy deep, with no stable +1 charge, as is observed. Its filled level's depth there was 32% (1.0 eV) less than its absorption peak's energy in HSE06, which misses our bar of 0.8 eV, and 9 to 11% less in DD-PBE0 and HISS. With no bar set, 53 neutral vacancies' filled levels in amorphous InGaZnO₄ were compared with the mean optical depths of states in two sorts of transistor, which were put down to vacancies only by comparison with DFT. On average HSE06's were 17 and 31% too shallow, DD-PBE0's 36 and 13% too deep, and HISS's within 15%. HSE06's gap of amorphous InGaZnO₄ is 21% under measured ones, and DD-PBE0's and HISS's are 8 to 9% over.", "cell": {"name": "cell 7", "atoms": "In24 Ga24 Zn24 O96", "side_Å": 13.14, "film's_density_g/cm³": 5.53, "defects_per_cm³": "4e+20"}, "table_in_r²SCAN": {"columns": "the O that was taken out and its metals; after a plain relaxation, the O whose place is vacant, the furthest move of an atom in Å and the energy; and the energy of the lowest minimum that was found with the first O's place vacant. Energies are in eV, over the table's lowest.", "rows": ["72 In2Zn2 72 1.3 2.72 2.68", "73 In2Zn2 73 1.1 1.33 1.23", "74 In2Zn 74 0.8 1.23 0.33", "75 InZn3 75 1.4 2.84 2.84", "76 In2GaZn 76 1.0 1.42 1.42", "77 Ga3 80 2.4 0.19 1.66", "78 InGaZn 78 0.5 1.48 1.18", "79 InGa2 126 2.2 0.82 none", "80 Ga3Zn 80 0.5 0.19 0.19", "81 InGa3 81 1.3 2.18 2.16", "83 In3Zn 83 0.8 1.15 1.15", "84 In3 84 0.8 1.29 0.87", "85 In2Zn 85 1.4 1.46 1.46", "86 Ga3 86 1.0 2.00 1.96", "87 In2Ga 87 0.7 3.08 2.37", "88 InGa2 88 1.8 1.86 1.86", "89 InGaZn 89 1.1 0.87 0.87", "90 InGa3 90 0.5 1.25 0.88", "91 In2GaZn 91 0.9 0.84 0.75", "92 In2GaZn 152 2.0 1.36 1.00", "93 Ga2Zn 93 1.4 0.70 0.70", "94 InGaZn2 94 1.1 1.06 0.97", "95 InGaZn 95 0.8 1.93 1.79", "96 InGaZn 96 0.8 1.13 1.13", "97 GaZn2 97 0.8 1.48 1.48", "98 InGaZn 98 1.5 2.30 2.30", "99 In2GaZn 99 0.9 1.61 1.61", "100 InGa2 100 0.9 2.37 1.38", "101 InGaZn 134 1.9 2.09 3.18", "102 GaZn3 102 1.0 1.96 1.96", "103 InGaZn 103 0.9 1.51 1.51", "104 InZn3 104 1.5 1.66 1.22", "105 In2Zn 105 1.2 2.72 2.72", "106 In3Zn 106 0.9 2.54 2.54", "107 In2GaZn 107 0.8 2.55 1.62", "108 Ga2Zn 108 0.8 2.36 2.36", "109 Ga3 109 1.0 2.45 2.45", "110 InGaZn 110 1.5 2.29 1.45", "111 In2Zn2 111 0.6 2.42 2.42", "112 In2GaZn 112 0.6 2.76 2.62", "113 Ga2 113 0.8 2.06 1.61", "114 InGa2 114 0.9 2.10 2.10", "115 In2Zn2 115 1.1 1.35 1.35", "116 In2GaZn 116 0.8 2.37 2.37", "117 In2GaZn 117 0.9 2.85 2.68", "118 InGaZn2 118 0.6 2.36 2.18", "119 In2Ga 119 1.4 1.49 0.26", "120 In2Ga2 90 2.2 1.25 2.03", "122 In4 122 1.3 0.99 0.80", "123 In3Zn 123 0.8 1.80 1.19", "124 In3Ga 124 0.7 2.64 2.64", "125 InGa2 125 1.2 1.50 0.91", "126 In2Zn2 126 1.1 0.68 0.13", "127 InGaZn 127 1.2 1.59 1.43", "128 InGaZn 74 2.6 0.79 1.63", "129 In3Zn 129 0.7 2.04 2.04", "130 In3 130 1.1 1.48 1.45", "131 In2Zn 131 1.1 1.02 0.00", "132 In2Ga 132 1.6 1.88 1.88", "133 InGa2 97 2.6 1.51 1.97", "134 In2Zn 134 1.0 1.79 1.48", "135 In2Ga 135 0.8 1.30 1.16", "136 InGaZn 136 0.9 1.52 1.48", "137 In2Ga 137 1.1 2.32 2.32", "138 In2GaZn 138 0.7 2.77 2.37", "139 InGaZn 139 1.1 1.71 1.45", "140 InGaZn2 159 1.6 1.21 1.65", "141 In3 141 1.4 1.63 0.64", "142 In2Zn2 142 0.9 1.93 1.93", "143 In2GaZn 143 1.1 0.98 0.86", "144 InGaZn2 144 0.8 2.18 1.32", "145 In3 145 1.0 1.97 1.97", "146 GaZn2 146 1.1 1.59 1.59", "147 GaZn2 147 1.1 2.30 2.12", "148 Ga3Zn 148 0.9 1.62 1.05", "149 In2Zn 149 1.4 0.52 0.44", "150 In2Zn2 150 0.6 1.38 1.38", "151 In2Ga 151 1.3 0.76 0.76", "152 InGaZn2 152 0.7 1.35 1.12", "153 InGaZn 153 1.1 2.33 2.33", "154 GaZn2 154 0.9 1.37 1.29", "155 InZn3 83 2.0 1.55 none", "156 In2Zn2 85 3.4 1.46 1.85", "157 Ga2Zn 136 2.3 1.52 2.50", "158 GaZn2 158 0.9 2.41 2.41", "159 Ga4 80 2.1 0.34 1.21", "160 GaZn2 160 1.8 2.91 2.91", "162 In2GaZn 90 2.6 1.25 2.51", "163 GaZn3 163 0.8 3.07 3.07", "165 Ga2Zn 80 2.4 0.19 none", "166 InGaZn 166 1.2 2.10 2.07", "167 Ga3 167 1.3 1.36 1.05"], "after_a_plain_relaxation": {"mean_eV": 1.69, "standard_deviation_eV": 0.68, "mean_by_metals_eV": {"Ga2Zn": "1.19 at 4 sites", "In2Zn": "1.46 at 6 sites", "Ga3": "1.50 at 4 sites", "In3": "1.59 at 4 sites", "InGaZn2": "1.63 at 5 sites", "In2Zn2": "1.66 at 8 sites", "InGaZn": "1.69 at 14 sites", "InGa2": "1.69 at 6 sites", "In2Ga": "1.81 at 6 sites", "In3Zn": "1.88 at 4 sites", "In2GaZn": "1.89 at 11 sites", "GaZn2": "2.01 at 6 sites", "InZn3": "2.02 at 3 sites"}}}, "O_whose_plain_relaxation_failed_or_spanned_the_cell": {"Ga2Zn": 2, "In2GaZn": 1, "GaZn2": 1}, "cell's_gap_eV": {"r²SCAN": 1.52, "HSE06": 2.67, "DD-PBE0": 3.78, "HISS": 3.57, "HSE06, relaxed": 2.71}, "lowest_at_charge_+2": [{"site": "O 131 (In2Zn)", "its_metals_in_the_perfect_film_(and_how_many_O_each_has)": "Zn at 1.96 Å (4 O), In at 2.01 Å (5 O), In at 2.07 Å (5 O)", "film's_change": {"furthest_move": "O by 1.78 Å", "move_over_0.5_Å": "9 O, 2 Ga and 1 In", "bonds_broken": "2 In–O, 3 Ga–O and 1 Zn–O", "bonds_made": "2 In–O, 4 Ga–O and 1 Zn–O"}, "atoms_within_3.5_Å_xyz": "O 1.36 -0.26 -1.04; In -0.17 1.10 -1.34; Zn -1.84 -0.80 0.88; O -0.49 -2.11 0.80; In 1.45 -2.10 -0.20; O 1.06 2.57 -0.20; O -1.52 0.36 2.35; O -1.74 -0.02 -2.26; O -1.53 2.40 -0.44; In 0.30 0.76 3.30; O -3.48 -0.22 0.06", "formation_energy_eV": {"r²SCAN": 1.97, "HSE06": 2.31, "DD-PBE0": 3.33, "HISS": 3.42, "HSE06, relaxed": 2.4}}, {"site": "O 131 (In2Zn)", "its_metals_in_the_perfect_film_(and_how_many_O_each_has)": "Zn at 1.96 Å (4 O), In at 2.01 Å (5 O), In at 2.07 Å (5 O)", "film's_change": {"furthest_move": "O by 1.80 Å", "move_over_0.5_Å": "8 O and 2 Ga", "bonds_broken": "1 In–O, 5 Ga–O and 1 Zn–O", "bonds_made": "2 In–O, 3 Ga–O and 1 Zn–O"}, "formation_energy_eV": {"r²SCAN": 2.01, "HSE06": 2.35, "DD-PBE0": 3.36, "HISS": 3.41, "HSE06, relaxed": 2.44}}, {"site": "O 126 (In2Zn2)", "its_metals_in_the_perfect_film_(and_how_many_O_each_has)": "Zn at 2.02 Å (4 O), Zn at 2.02 Å (4 O), In at 2.14 Å (5 O), In at 2.19 Å (6 O)", "film's_change": {"furthest_move": "Ga by 1.96 Å", "move_over_0.5_Å": "4 Ga, 18 O, 4 In and 2 Zn", "bonds_broken": "2 In–O, 5 Ga–O and 5 Zn–O", "bonds_made": "7 In–O, 5 Ga–O and 5 Zn–O"}, "atoms_within_3.5_Å_xyz": "O 0.14 1.69 -0.83; Zn -0.32 -1.57 -1.14; Zn -1.39 1.69 0.26; O -1.13 0.23 1.89; In 2.00 0.85 -0.45; O 1.79 -1.11 -1.13; O -0.56 -2.39 0.57; O 1.76 1.19 1.68; Ga -1.85 -1.41 1.40; O -1.72 -0.77 -2.27; In 0.66 -0.09 3.02; O -3.31 -1.06 0.39", "formation_energy_eV": {"r²SCAN": 2.1}, "notes": ["Here or in a minimum beside it the film itself has relaxed for good, for which 0.13 eV, from the search, was added to every method's energy."]}, {"site": "O 80 (Ga3Zn)", "its_metals_in_the_perfect_film_(and_how_many_O_each_has)": "Ga at 1.92 Å (5 O), Ga at 1.95 Å (5 O), Zn at 2.09 Å (5 O), Ga at 2.14 Å (5 O)", "film's_change": {"furthest_move": "O by 0.45 Å", "bonds_broken": "1 Ga–O"}, "atoms_within_3.5_Å_xyz": "Ga -1.11 -0.85 -1.50; O -1.48 -1.62 0.14; O 2.26 0.41 0.28; Zn 0.89 1.81 1.17; Ga -1.50 -0.60 1.71; O -0.88 1.11 1.90; O 0.63 -1.40 -1.85; Ga 1.91 -0.16 -1.48; O -1.39 0.92 -1.76; O 0.29 2.95 -0.27; Ga -0.16 2.34 -1.93; O 1.51 1.45 -2.34; O -0.47 -1.40 2.98", "formation_energy_eV": {"r²SCAN": 2.16, "HSE06": 2.4, "DD-PBE0": 3.38, "HISS": 3.33, "HSE06, relaxed": 2.48}}], "lowest_at_charge_0,_from_212_starts": [{"site": "O 122 (In4)", "trapped_electrons": {"of_the_highest_filled_level": "In with 3 O has 27% (and gains 0.80 e), Zn with 3 O has 16% (and gains 0.28 e)", "closest_of_those_metals": "In–Zn at 2.68 Å, against 4.45 in the perfect film"}, "film's_change": {"furthest_move": "In by 1.38 Å", "move_over_0.5_Å": "3 In, 11 O and 2 Zn", "bonds_broken": "3 In–O, 2 Ga–O and 3 Zn–O", "bonds_made": "5 In–O, 1 Ga–O and 1 Zn–O"}, "formation_energy_eV": {"r²SCAN": 2.4, "HSE06": 2.36, "DD-PBE0": 2.51, "HISS": 2.92, "HSE06, relaxed": 2.35}, "notes": ["Here or in a minimum beside it the film itself has relaxed for good, for which 0.08 eV, from the search, was added to every method's energy."]}, {"site": "O 91 (In2GaZn)", "trapped_electrons": {"of_the_highest_filled_level": "In with 3 O has 27% (and gains 0.75 e), Zn with 3 O has 16% (and gains 0.28 e)", "closest_of_those_metals": "In–Zn at 2.69 Å, against 4.45 in the perfect film"}, "film's_change": {"furthest_move": "O by 1.11 Å", "move_over_0.5_Å": "5 O, 1 Zn and 2 In", "bonds_broken": "1 In–O, 1 Ga–O and 1 Zn–O", "bonds_made": "1 In–O"}, "atoms_within_3.5_Å_xyz": "Ga -0.43 -1.89 -0.60; O -0.50 -0.04 1.98; O 0.45 -0.90 -1.84; Zn 1.88 0.32 -1.32; In 1.33 -0.84 1.89; O 0.62 -2.48 0.73; In -0.82 2.00 1.62; O 2.68 -0.13 0.47; O 0.42 2.70 0.12; O -2.18 -1.80 -0.20; Zn -2.97 -0.56 1.03; O 1.26 1.73 -2.49", "formation_energy_eV": {"r²SCAN": 2.77, "HSE06": 2.68, "DD-PBE0": 2.82, "HISS": 3.26, "HSE06, relaxed": 2.66}}], "level_(+2/0)_from_the_conduction_edge_eV": {"r²SCAN": 0.21, "HSE06": 0.02, "DD-PBE0": -0.41, "HISS": -0.21, "HSE06, relaxed": -0.03}, "methods_agree_on_its_sign": false, "notes": ["In the search, the defect was undone at 29 minima of charge +2, and gains of up to 0.13 eV were added back at 39 of all 517.", "Of the minima that the fit picked, 3 were passed over for a likely gain of the film's, which wasn't added back."], "run_times": ["rough r²SCAN relaxations of a search, in our DFT code, 90 runs (167 to 168 atoms): 54 to 1,005 s each on 8 vCPUs (AMD EPYC, Intel Xeon).", "relaxations with a learned potential, and not DFT, 2 runs (167 atoms): 78 to 97 s each on one shared H100.", "anneals by molecular dynamics, and relaxations with a learned potential, and not DFT, 2 runs (167 atoms): 336 to 365 s each on one shared H100.", "r²SCAN single points at the search's sites, with the search for lower states, in our DFT code, 6 runs (167 atoms): 89 to 116 s each on one H200.", "rough r²SCAN relaxations of a search, in our DFT code, 27 runs (167 atoms): 26 to 71 s each on one H200.", "r²SCAN relaxation and single point, in our DFT code, 7 runs (167 atoms): 12 to 17 s each on one H200.", "single points in HSE06, DD-PBE0, HISS, with the search for lower states, in our DFT code, 13 runs (167 to 168 atoms): 38 to 51 s each on one H200.", "HSE06 relaxation and single point, in our DFT code, 8 runs (167 to 168 atoms): 22 to 31 s each on one H200.", "r²SCAN relaxation and single point, in our DFT code (168 atoms): 217 s on 8 vCPUs (AMD EPYC).", "single points in r²SCAN, HSE06, DD-PBE0, HISS, with the search for lower states, in our DFT code (168 atoms): 142 s on one H200.", "single points in HSE06, with the search for lower states, in our DFT code (168 atoms): 36 s on one H200.", "the whole cell's rough r²SCAN force constants, by finite differences, in our DFT code, 11 runs (167 atoms): 122 to 168 s each on one H200.", "single points in HSE06, DD-PBE0, HISS, with the search for lower states, in our DFT code, 2 runs (167 atoms): 49 to 53 s each on one H100.", "r²SCAN saddle search and single point, in our DFT code, 6 runs (167 atoms): 13 to 20 s each on one H200.", "HSE06 saddle search and single point, in our DFT code, 5 runs (167 atoms): 29 to 36 s each on one H200.", "HSE06 saddle search and single point, in our DFT code, 2 runs (167 atoms): 34 to 48 s each on one H100.", "the molecule O₂ in each method, in our DFT code (2 atoms): 229 s on 8 vCPUs (AMD EPYC).", "r²SCAN saddle search and single point, in our DFT code (167 atoms): 210 s on 8 vCPUs (AMD EPYC).", "the whole cell's rough r²SCAN force constants, by finite differences, in our DFT code (167 atoms): 128 s on one H100."]}